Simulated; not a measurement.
{"formula": "Ru6Ga5Sb", "space_group": "Immm", "property": "band gap", "method": {"name": "HSE06, without phonons or spin–orbit coupling", "program": "dft", "known_error": "In our tests HSE06 closed several narrow gaps, of up to 0.3 eV, and an optical one of 0.75 eV. A zero can also be false where the real crystal has a lower symmetry."}, "values": {"band_gap_eV": 0.0, "band_gap_with_spin_orbit_eV": null}, "structure": {"cell": {"a": 4.291, "b": 6.069, "c": 12.883}, "sites": [["Ru", "4g", 0, 0.2464, 0], ["Ru", "8l", 0, 0.2511, 0.3327], ["Ga", "2b", 0, 0.5, 0.5], ["Ga", "4i", 0, 0, 0.167], ["Ga", "4j", 0.5, 0, 0.3291], ["Sb", "2c", 0.5, 0.5, 0]], "relaxed_in": "r²SCAN", "starting_structure": "a calculated one from the Alexandria database"}, "ground_state": {"method": "r²SCAN", "program": "dft", "energy_above_hull_meV_per_atom": 25, "band_gap_eV": 0.0, "band_gap_with_spin_orbit_eV": 0.0, "magnetic_order": "none"}, "notes_on_the_results": {"notes": ["HSE06 with spin–orbit coupling wasn't run, since so plain a metal would have no gap with it either."]}, "run_times": {"this_property": ["HSE06 single point with band energies (12 atoms, 135 k-points, bands at 12 k-points): 44 s on 16 vCPUs (AMD EPYC)."]}}